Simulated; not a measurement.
{"formula": "BaSr2Ag4", "space_group": "Immm", "property": "barrier to an atom's migration", "of": {"atom": "Ag", "mechanism": "vacancy", "path": "the easiest"}, "method": {"name": "r²SCAN in a supercell, on paths from nudged elastic bands in the learned potential PET-MAD", "program": "The DFT code, with UPET 0.3.1 and ASE 3.30 for the paths", "known_error": "For vacancies in eight pure metals in our tests, plain r²SCAN missed measured barriers by 0.12 eV on average."}, "notes": ["The barrier is the least energy, above the lowest form of one isolated vacancy, at which the hops that were found join into an endless path. The energy to make the vacancy, its binding to other defects, and zero-point motion are left out.", "The supercell has 63 atoms and repeats every 13.3 Å, with the crystal's lattice held. The vacancy is neutral, since the crystal is a metal.", "The potential's own figures, the neighbours at the saddle and the size corrections come from structures that the learned potential PET-MAD relaxed and DFT didn't. The potential was trained on r²SCAN.", "Each energy has its own size correction, for the strain between the defect and its periodic copies, which the potential finds in a cell of 315 atoms.", "An element's sites are numbered in the order in which the structure lists them.", "The search follows a limited number of forms and hops, and can miss a lower path.", "Fixed settings of the search for hops, unless a run says otherwise: BFGS relaxes the defect's forms to 0.015 eV/Å or for 150 steps, whichever comes first. Each hop is first relaxed halfway along, in up to 5 of the roomiest ways past the atoms in between. Only hops that may bear on a barrier, and a few more, get a band, by one of those ways. Another way gets one only if its middle lies below that band's top, so a lower way can be missed. A band starts with 5 to 9 images between its ends, and has springs of 1 eV/Å² and the improved tangent. FIRE moves it to 0.3 eV/Å or for 25 steps, and then, with its top image climbing and looser limits for the others, to 0.04 eV/Å or for 80 steps. A band that passes a resting place is split there. A top image that hasn't settled is then moved on its own, by BFGS. A hop is given up if its ends relax to other places, if over 0.12 eV/Å is left on its top image, or if an atom jumps over 2.2 Å between images. In a larger cell BFGS relaxes each form and saddle to 0.01 eV/Å or for 110 steps, with a saddle kept from moving along its unstable mode, or along its band if none is found. It counts as lost there if its fastest atom's distance to one of its 4 nearest neighbours changes by over 0.3 Å. Any band still running 120 minutes into the search is stopped, and so is any relaxation at 180 minutes.", "Fixed settings of the denser bands in PET-MAD: up to 12 hops that still have no saddle, and may decide the easiest path or the barrier that was asked for, get such bands from two starts, and keep the lower. Those have 7 to 35 images between their ends, whatever number the run has set, and springs of 5 eV/Å². FIRE moves them whole for up to 250 steps, and only then do their top images climb, by BFGS. They are given up 220 minutes into the search, and in this potential the search's other two limits on time are 180 minutes longer than usual.", "Fixed settings of DFT's correction of a hop: it takes up to 10 quasi-Newton steps, which start from the potential's force constants and move no atom over 0.2 Å. They end once the next is predicted to change the energy by under 0.02 eV, or 0.06 after the last that is allowed, and that change is added. A saddle whose first forces reach 0.15 eV/Å (rms) is also tested by a step off it, if any step is left."], "structure": {"cell": {"a": 4.429, "b": 4.747, "c": 20.601}, "sites": [["Ba", "2a", 0, 0, 0], ["Sr", "4j", 0.5, 0, 0.3145], ["Ag", "4i", 0, 0, 0.4319], ["Ag", "4j", 0.5, 0, 0.1442]], "relaxed_in": "r²SCAN", "starting_structure": "a calculated one from the Alexandria database"}, "values": {"barrier_eV": 0.54, "path_crosses_the_crystal": "along b", "hops_calculated_in_DFT": [{"between": "Ag1 and Ag2", "length_Å": 2.84, "direction": "in the bc plane", "saddle_above_the_lowest_form_eV": 0.54}], "energy_above_the_lowest_form_eV": {"Ag1": 0.0, "Ag2": 0.1}, "neighbours_of_the_moving_atom": {"at_the_limiting_saddle": "2 Sr at 3.19 Å, 2 Ba at 3.32 Å and 3 Ag at 3.47 to 3.70 Å", "nearest_other_atom_there": "Sr at 4.45 Å", "nearest_Sr_there_had_they_not_moved": "3.10 Å", "nearest_Sr_when_it_is_on_its_lattice_site": "5 at 3.36 to 3.51 Å"}, "size_correction_in_the_barrier_eV": -0.01, "by_the_learned_potential_alone": {"barrier_eV": 0.56, "energies_along_the_limiting_hop_without_size_correction_eV": [0.0, 0.14, 0.42, 0.57, 0.47, 0.2, 0.06], "limiting_hop_bows_by_Å": 0.2}}, "ground_state": {"method": "r²SCAN", "program": "dft", "energy_above_hull_meV_per_atom": 6, "magnetic_order": "none"}, "notes_on_the_results": {"notes": ["As the potential relaxes it, without DFT, the vacancy is lowest at Ag1. It is 0.06 eV higher at Ag2.", "For the lowest vacancy, the limiting saddle and the other form, DFT's energy is that of a structure which the potential relaxed and DFT didn't, since DFT's forces on it were already small. Only hops between Ag's own sites were tried, though in an alloy a path through another element's may be lower.", "On the potential's vacancy and saddle, r²SCAN found forces of 0.02 eV/Å (rms), for which the change from relaxing, under 0.02 eV, was only estimated.", "Of 11 candidate hops, the potential has a finished band for 9. With no correction for the cell's size, it has the limiting hop's top at 0.57 eV. The lowest hops that this calculation left to the potential are one from Ag1 to Ag1, of 2.81 Å along c, with its top at 0.50 eV; one from Ag2 to Ag2, of 4.43 Å along a, at 1.30 eV; one from Ag2 to Ag2, of 5.44 Å, at 1.52 eV. Those with no finished band include one from Ag1 to Ag1, of 5.51 Å in the bc plane, whose roughly relaxed middle lies at 1.90 eV.", "By the potential alone, on structures that it relaxed and with its size corrections, joining hops into one network in the ab plane takes 0.73 eV more than its own easiest path.", "Joining hops into one network in all three directions takes 1.60 eV, by a calculation that rests partly on structures which only the potential relaxed.", "In the supercell the potential has 0.57 eV for the saddle that limits its own easiest path, and on the same structures, with no atom moved, a second potential, PET-OMat, has 0.53 eV."]}, "run_times": {"this_property": ["The learned potential PET-MAD, relaxations and nudged elastic bands for a vacancy's hops, then single points of the smaller cell in PET-OMat (62 atoms, at least 9 paths, minima and saddles relaxed again with 314 atoms): 4.4 min on 16 vCPUs (AMD EPYC).", "The learned potential PET-MAD, finite-difference Hessian to precondition DFT's steps, 3 runs (62 atoms): 47 to 51 s each on 4 vCPUs (AMD EPYC), summing to 2.4 min.", "r²SCAN single point, 3 runs (62 atoms, 32 k-points): 74 s to 1.8 min each on 16 vCPUs (AMD EPYC), summing to 4.3 min.", "Together these used 2.5 vCPU-hours."]}}